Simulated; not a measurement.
{"formula": "Y5Ge3", "space_group": "P6_3/mcm", "property": "dilute substitutional solute", "of": {"solute": "Pd"}, "method": {"name": "r²SCAN supercell, relaxed in a fixed cell and corrected for its strain", "program": "dft", "known_error": "In pure non-magnetic metals, plain r²SCAN missed 22 measured heats of solution by 0.13 eV on average and up to 0.5, 32 changes of volume by 0.6 Å³ and up to 3.8, with transition metals' the worst, and 18 bindings with a vacancy by 0.07 eV and up to 0.2, and all three heats at saturation were 0.3 to 0.7 eV too high; no compound was checked."}, "notes": ["One atom of Pd took the place of one of Ge or Y in a supercell of 48 atoms that repeats every 10.7 Å, and the atoms were relaxed in the fixed cell. Each of three unlike sites was calculated.", "An element's sites are numbered in the order in which the structure lists them."], "caution": "Some of these results are doubtful; see the notes after them.", "values": {"replaces": "Ge", "heat_of_solution_from_its_element_eV": -1.3, "chemical_potential_of_the_replaced_atom_for_that_heat_from_its_element_eV": -2.47, "heat_of_solution_at_saturation_eV": 0.57, "change_of_volume_Å3_per_solute_atom": 0.7}, "structure": {"cell": {"a": 8.497, "c": 6.441}, "sites": [["Y", "4d", "1/3", "2/3", 0], ["Y", "6g", 0.2429, 0, 0.25], ["Ge", "6g", 0.607, 0, 0.25]], "relaxed_in": "r²SCAN", "starting_structure": "a calculated one from the Materials Project"}, "ground_state": {"method": "r²SCAN", "program": "dft", "energy_above_hull_meV_per_atom": 0, "magnetic_order": "none"}, "notes_on_the_results": {"notes": ["Its heat of solution on Ge is −1.30 eV, counted from fcc Pd (space group Fm-3m, ferromagnetic in r²SCAN, unlike the real metal; the moments lower that metal by about 10 meV per Pd atom), so dissolving it gives off heat. That is for the growth of the host that favours the solute most, with a chemical potential, counted from the element at 0 K, of −2.47 eV for Ge, in equilibrium with elemental Y. The heat would be 0.52 eV on Y1 and 0.93 eV on Y2, in the growth that favours each. So those differences needn't be site preferences. The Pd prefers the site of Ge to that of Y1 by 2.15 eV where the host is grown poorest in Ge, and the site of Ge to that of Y1 by 1.27 eV where it is poorest in Y. At saturation the heat on Ge is 0.57 eV, with chemical potentials, counted from the elements at 0 K, of −1.80 eV for Pd and −2.40 eV for Ge, in equilibrium with solid YPd from the Materials Project and solid Y₃Pd from the Materials Project. The higher the heat at saturation, the less dissolves.", "With the Pd on Ge, relaxing moves the nearest atoms: 9 Y by between 0.11 Å inwards and 0.05 Å outwards. The Pd ends 0.07 Å off the site, and as nearest neighbours has 9 Y at 2.92 to 3.53 Å. By the cell's stress and the host's bulk modulus, each atom of Pd would swell the crystal by 0.7 Å³, or 3% of a mean atom's volume. The Pd itself has next to no moment. The cell has a net moment of 2.09 μB. The heat is that of this magnetic state, though a real metal may screen such moments, and the functional may overstate them.", "On Y1 the Pd would change the volume by −7.2 Å³, ends 0.77 Å off the site, and has 3 Ge at 2.62 to 2.96 Å and 2 Y at 2.92 to 2.99 Å. On Y2 it would change the volume by −8.4 Å³, ends 1.07 Å off the site, and has 3 Ge at 2.69 to 3.00 Å and 4 Y at 2.97 to 3.13 Å.", "No site between the atoms was calculated. Each cell was relaxed again after the Pd had been pushed 0.3 Å off its place, so that no symmetry could hold it. That lowered the cell's energy by 0.20 eV for the lone Pd on Y1, and the results above are for that form. A lower form may still have been missed. Zero-point motion and the entropy of vibrations are left out."]}, "run_times": {"this_property": ["Choice of a supercell: 2 s on 16 vCPUs (Intel Xeon).", "r²SCAN single point, 11 runs: from 47 s (16 atoms, 336 k-points) to 10 min (48 atoms, 112 k-points, spin-polarised) on 16 vCPUs (AMD EPYC), summing to 37 min.", "r²SCAN relaxation in a fixed cell, 12 runs (48 atoms, 3×3×3 k-mesh): from 39 s (4 steps) to 5.9 min (spin-polarised, 6 steps) on 16 vCPUs (AMD EPYC), summing to 28 min.", "Together these used 17 vCPU-hours.", "Its runs, timed or not, include those on the perfect crystal, but not any shared ones behind its elements' energies and its competing phases."]}}